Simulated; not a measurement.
{"material": "amorphous Ta₆₁Ti₃₉ oxide", "nominal_atomic_percent": {"O": 69.74, "Ta": 18.46, "Ti": 11.8}, "how_its_cells_were_made": "The learned potential PET-MAD-S 1.6 cooled 6 melts of about 98 atoms (starting temperature 3900 to 4400 K) at 86 to 97 K/ps, with its pressure corrected to DFT's, to 45% of their starting temperature, and then to 300 K in a few ps. VASP, in r²SCAN+rVV10 without spin, then relaxed each glass's atoms and volume at 0 K. Springs kept the hot anions from pairing. So fast a quench leaves more disorder than a real glass has, and the composition may really crystallise or unmix.", "cell": "Number 5 of 6. One cell's values scatter about the glass's.", "atoms_in_the_cell": {"O": 69, "Ta": 18, "Ti": 12}, "structure": {"method": "A learned potential's quench, last relaxed in r²SCAN+rVV10 by our DFT code.", "cubic_cell_side_angstrom": 10.637, "positions_angstrom": {"O": [[6.37, 8.22, 4.34], [0.86, 10.33, 10.52], [6.37, 5.28, 1.21], [8.01, 4.14, 0.01], [9.5, 4.17, 6.93], [10.18, 8.01, 7.27], [9.09, 6.03, 8.76], [8.54, 9.84, 5.75], [6.4, 9.88, 9.71], [0.4, 9.83, 5.71], [10.26, 3.23, 9.45], [0.81, 5.7, 9.68], [5.74, 3.7, 6.08], [7.06, 5.34, 3.5], [1.72, 6.5, 6.48], [7.18, 8.58, 7.42], [4.5, 6.54, 2.82], [3.43, 4.58, 7.42], [7.68, 2.68, 8.24], [6.7, 0.49, 6.93], [3.81, 8.91, 9.36], [6.38, 2.03, 0.1], [6.19, 7.38, 9.97], [2.11, 4.66, 1.54], [0.64, 6.77, 2.61], [4.56, 5.33, 10.29], [1.45, 9.01, 1.93], [3.93, 1.39, 9.56], [4.96, 9.23, 6.66], [4.76, 6.86, 7.88], [4.32, 5.81, 5.46], [2.34, 5.73, 3.85], [5.45, 10.58, 4.61], [5.11, 3.32, 8.56], [8.4, 0.51, 3.29], [1.06, 2.02, 0.59], [1.34, 2.92, 3.04], [7.81, 2.51, 5.55], [9.63, 0.23, 8.33], [10.46, 1.82, 5.11], [6.14, 8.27, 1.56], [0.31, 7.87, 0.17], [3.42, 3.38, 4.25], [2.02, 2.99, 6.52], [3.24, 10.26, 0.7], [1.52, 1.5, 8.49], [6.76, 5.01, 8.72], [9.82, 8.79, 3.6], [0.76, 4.33, 4.98], [8.85, 8.49, 9.4], [8.61, 9.44, 1.25], [2.66, 9.8, 6.95], [9.39, 4.55, 3.68], [6.73, 6.08, 6.18], [5.98, 0.27, 1.8], [10.19, 4.5, 1.42], [2.18, 8.22, 4.69], [3.88, 9.06, 2.99], [8.75, 6.71, 1.68], [3.14, 7.39, 0.86], [7.78, 2.92, 2.3], [1.49, 8.23, 8.68], [9.14, 1.23, 0.35], [2.47, 3.64, 9.65], [2.62, 0.74, 4.78], [4.55, 3.17, 1.08], [3.27, 1.47, 2.15], [4.31, 1.53, 6.91], [0.43, 0.44, 3.02]], "Ta": [[4.61, 1.24, 0.6], [9.38, 3.36, 5.28], [5.92, 6.34, 4.54], [3.1, 2.68, 8.19], [8.73, 4.2, 8.73], [0.01, 1.24, 9.57], [5.37, 8.51, 8.42], [5.04, 6.7, 0.89], [7.83, 1.16, 1.65], [0.69, 4.85, 3.06], [1.6, 0.52, 1.62], [5.32, 5.09, 7.31], [8.23, 4.78, 1.95], [1.42, 8.49, 6.54], [6.0, 3.97, 10.3], [2.2, 8.77, 10.44], [2.55, 7.54, 3.03], [9.94, 8.16, 1.85]], "Ti": [[10.42, 7.21, 9.1], [3.91, 0.09, 5.92], [7.38, 8.74, 10.6], [3.18, 3.36, 2.49], [1.75, 2.29, 4.85], [8.91, 9.31, 7.61], [9.88, 10.44, 4.41], [2.47, 5.06, 5.78], [6.41, 2.25, 7.0], [6.68, 9.68, 5.83], [1.03, 4.23, 10.59], [5.55, 9.44, 3.03]]}}, "density": {"method": "The volume that VASP's r²SCAN+rVV10 gave after the learned potential's quench.", "known_error": "It was 4% from the measured density (root mean square) in 45 oxide glasses and dense films.", "g_per_cm3": 6.81}, "thermal_conductivity": {"method": "Calculated by the harmonic theory of Allen and Feldman, in r²SCAN+rVV10 without spin, by our plane-wave PAW DFT code. That relaxed the cell's atoms again at its volume, to 0.003 eV/Å, and found its force constants by perturbation theory, at 500 eV and Γ. They were interpolated to 4×4×4 wavevectors, with the long-ranged forces of the Born charges. A mode's diffusivity sums its couplings to the others by the heat flux, and we gave that sum's delta function a Gaussian's standard deviation of 1.2 meV, which is four spacings of the lower half of the modes. The modes have Bose–Einstein statistics, and the structure is frozen at every temperature. Anharmonicity, the long free paths of sound waves, any electrons' heat and a film's interfaces are left out.", "known_error": "It usually reads low, and it failed its check on films. For about 55 bulk oxide glasses at room temperature, it gave a median 0.8 of the measured value, and 0.65 to 1.1 for eight in ten. About a quarter of those were measured as diffusivities, which we multiplied by our own heat capacities. For 19 oxide and nitride films the median was 0.8 too, but that range was 0.5 to 1.6, and it predicted the changes between one laboratory's films no better than assuming none. In–Zn and In–Ga–Zn oxides read 0.45 to 0.75, and no oxide of Hf or Zr could be checked. Other temperatures are nearly unchecked, and the cold values can be much lower still, as Si₃N₄'s was at 100 K.", "at_300_k_w_per_m_k": 0.896, "along_x_y_and_z_at_300_k_w_per_m_k": [0.912, 0.86, 0.915], "by_temperature_w_per_m_k": {"100 K": 0.412, "150 K": 0.591, "200 K": 0.725, "250 K": 0.823, "300 K": 0.896, "400 K": 0.99, "500 K": 1.04, "600 K": 1.08}}, "dielectric_response": {"method": "Perturbation theory in r²SCAN+rVV10 by our DFT code, on a shifted 2×2×2 mesh, with the ions' part from the harmonic modes at Γ. One soft mode can dominate that part in a cell.", "known_error": "These weren't themselves checked against measurements. In 356 oxide cells both constants were a median 2% above those of a method in VASP, whose static constant erred by about 25% against measured oxides. That one was 1.6 to 1.8 times too high for five of nine films with much La or Zr, and only 0.4 to 0.6 of the four highest measured constants, those of Nb₂O₅, SrTa₂O₆, LaLuO₃ and a bismuth borate.", "electronic_dielectric_constant": 5.07, "static_dielectric_constant": 25.2, "mean_born_charges_e": {"O": -2.59, "Ta": 6.39, "Ti": 5.31}}, "run_times": ["r²SCAN+rVV10 relaxation, perturbation theory with a field and Allen–Feldman sums in our DFT code (99 atoms): 496 s on 16 vCPUs (AMD EPYC)."]}